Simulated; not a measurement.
{"formula": "Ca2MnInO5", "space_group": "P2_1", "property": "band gap", "method": {"name": "HSE06, without phonons or spin–orbit coupling", "program": "dft", "known_error": "In our tests on 44 magnetic insulators of 3d metals, HSE06 missed the measured gap, mostly an edge of absorption, by 0.7 eV on average, and was usually too wide."}, "notes": ["Whether the gap is direct is judged in the zone of the magnetic cell, which is twice as large as the crystal's primitive cell and folds its bands.", "Excitations within a partly filled d shell can absorb light far below this gap.", "HSE06 with spin–orbit coupling isn't set up here for magnets.", "Spin–orbit coupling, which is left out, may change this gap.", "The remaining notes are on the crystal's structure and ground state.", "r²SCAN+U can choose the wrong magnetic order, or give one to a crystal that really has none."], "values": {"band_gap_eV": 3.15, "gap_type": "indirect, but nearly direct", "least_direct_gap_eV": 3.17, "band_gap_with_spin_orbit_eV": null, "sizes_of_the_largest_moments_within_atomic_spheres_μB": {"Mn": 3.22}}, "structure": {"cell": {"a": 3.274, "b": 10.751, "c": 6.612, "beta": 103.91}, "sites": [["Ca", "2a", 0.0482, 0, 0.1735], ["Ca", "2a", 0.1577, 0.6221, 0.2963], ["Mn", "2a", 0.4354, 0.7708, 0.9412], ["In", "2a", 0.2451, 0.3524, 0.4401], ["O", "2a", 0.0695, 0.3754, 0.1117], ["O", "2a", 0.2495, 0.9903, 0.5314], ["O", "2a", 0.2901, 0.7238, 0.6418], ["O", "2a", 0.4261, 0.3167, 0.7672], ["O", "2a", 0.4506, 0.1033, 0.9795]], "relaxed_in": "r²SCAN+U (U = 1.7 eV on Mn)", "starting_structure": "a calculated one from the Alexandria database"}, "ground_state": {"method": "r²SCAN+U", "program": "dft", "energy_above_hull_meV_per_atom": 81, "band_gap_eV": 1.83, "magnetic_order": "antiferromagnetic"}, "notes_on_the_results": {"notes": ["The remaining notes are on the crystal's structure and ground state.", "The crystal's relaxation began in space group Cmc2_1 with 18 atoms in the primitive cell, and didn't keep that symmetry."]}, "run_times": {"this_property": ["HSE06 single point with band energies (36 atoms, 20 k-points, bands at 7 k-points, spin-polarised): 2.6 min on 16 vCPUs (AMD EPYC)."]}}